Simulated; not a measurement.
{"formula": "La2Ag2As3", "space_group": "C2/m", "property": "Bader charges", "method": {"name": "r²SCAN, with Bader's analysis of the density", "program": "our DFT code", "known_error": "In our tests on over 100 crystals, our DFT code's and VASP's mean charges of an element differed by 0.01 e in the median, and by about 0.3 e at most, in perchlorates, where our DFT code's match a calculation with all the electrons."}, "notes": ["Sites are numbered by element in the order of the structure's list, and are given only where an element's atoms differ by 0.05 e or more.", "A Bader charge is not an oxidation state: in a salt it's usually smaller, and in an alloy it also counts how the atoms share the space.", "Our own script averages the atoms' charges, and gives any maximum of the density on a bond between two like atoms of a non-metal or metalloid to those atoms."], "caution": "The crystal's structure or ground state is in some doubt; see the notes after the results.", "structure": {"cell": {"a": 15.846, "b": 4.376, "c": 12.137, "beta": 125.87}, "sites": [["La", "4i", 0.1055, 0, 0.44], ["La", "4i", 0.2394, 0, 0.8383], ["Ag", "4i", 0.0857, 0, 0.1521], ["Ag", "4i", 0.4529, 0, 0.1801], ["As", "4i", 0.1273, 0, 0.9706], ["As", "4i", 0.3347, 0, 0.678], ["As", "4i", 0.4214, 0, 0.3811]], "relaxed_in": "r²SCAN", "starting_structure": "a calculated one from the Alexandria database"}, "values": {"mean_charges_e": {"La": 1.64, "Ag": 0.0, "As": -1.09}, "charges_of_unlike_sites_e": {"Ag1": 0.04, "Ag2": -0.04, "As1": -1.01, "As2": -1.2, "As3": -1.05}, "mean_basin_volumes_Å3": {"La": 22.6, "Ag": 20.9, "As": 27.8}}, "ground_state": {"method": "r²SCAN", "program": "our DFT code", "energy_above_hull_meV_per_atom": 54, "magnetic_order": "none"}, "notes_on_the_results": {"notes": ["The remaining notes are on the crystal's structure and ground state.", "In r²SCAN, a gap as narrow as this crystal's is often half the real one, or less."]}, "run_times": {"this_property": ["Our DFT code, r²SCAN single point with Bader charges (14 atoms, 120 k-points): 21 s on 16 vCPUs (Intel Xeon)."]}}